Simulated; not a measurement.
{"formula": "Rb4Ac3PuS8", "space_group": "R-3m", "property": "magnetic ordering temperature, exchange couplings and magnons", "method": {"name": "r²SCAN+rVV10 fit to collinear orders' energies, with a classical Monte Carlo", "program": "The DFT code and UppASD 6.0.2", "known_error": "Our tests had too few crystals with such spins to give its error."}, "notes": ["These values belong to the calculated collinear order, which may well not be the real one, and another order would have others.", "The couplings are from the energies of collinear orders, with the relaxed crystal held. 6 runs were made, in cells of up to 32 atoms. The k-meshes have 24 to 25 points.", "The Curie–Weiss temperature is much rougher than an ordering temperature, and can have the wrong sign where couplings compete.", "With the same couplings, quantum spins S would have mean-field and Curie–Weiss temperatures (S + 1)/S times as large as these classical ones.", "The remaining notes are on the crystal's structure and ground state.", "A partly filled 5f shell has several states in r²SCAN, and a calculation can end in one that is up to 0.1 eV per atom above the lowest, with another gap and another ranking of the magnetic orders.", "r²SCAN puts the filled 5f levels of plutonium too high and the empty ones too low, so the real gap may be much wider than r²SCAN's.", "With spin–orbit coupling a gap in r²SCAN+rVV10 is usually too narrow, so it needn't be nearer the real one than the gap without.", "r²SCAN+rVV10 can choose the wrong magnetic order, or give one to a crystal that really has none."], "caution": "Some of these results are doubtful; see the notes after them.", "structure": {"cell": {"a": 8.741, "c": 22.847}, "sites": [["Rb", "3a", 0, 0, 0], ["Rb", "9e", 0.5, 0, 0], ["Ac", "9d", 0.5, 0, 0.5], ["Pu", "3b", 0, 0, 0.5], ["S", "6c", 0, 0, 0.2365], ["S", "18h", 0.1603, 0.8397, 0.5674]], "relaxed_in": "r²SCAN+rVV10", "starting_structure": "a calculated one from the Alexandria database"}, "values": {"curie_temperature_K": null}, "ground_state": {"method": "r²SCAN+rVV10", "program": "dft", "energy_above_hull_meV_per_atom": 10, "magnetic_order": "ferromagnetic", "kind_of_order_is_decided_in_this_method": false}, "notes_on_the_results": {"notes": ["Because of the f moments of Pu, none of the figures below is given as a value.", "They are fitted to E = −Σ J e·e over pairs of unit vectors, so a positive J favours parallel spins. There are 2 couplings, out to 9.1 Å, which take in those of longer bonds. The fit misses the energies by 0.04 meV per spin, where those energies span 1.1 meV per spin. So large a misfit could hide weak couplings that matter, so the results are rough. The spins are Pu 5.0 μB, by the orders' net moments. Spin–orbit coupling is left out, and the functional describes the f moments of Pu badly, so what follows may be far from the truth.", "The chief couplings in meV, each with the first atom's number of such neighbours: Pu–Pu +0.20 (6 at 8.74 Å), +0.08 (6 at 9.14 Å).", "All of one atom's couplings add up to: Pu +1.64 meV.", "In the model this order is stable against every small turn, so no spiral, canting or other order lies lower.", "In a classical Monte Carlo (UppASD) it orders at 4.9 K, against 6.3 K in mean field. The order's stiffness depends on distant couplings, which stand in for all longer ones, so the Monte Carlo's figure is rough. The Curie–Weiss temperature is +6.3 K for these classical spins.", "Magnons, by UppASD's linear spin-wave theory without anisotropy: their band is 0.90 meV wide, and the stiffness D of ħω = Dq² is 8.2 meV Å², the geometric mean of three principal values that run from 5.2 to 10. That is an exchange stiffness A of 0.03 pJ/m. But the long waves depend too much on distant couplings for that to be given as a value.", "The remaining notes are on the crystal's structure and ground state.", "The ground state's moments on plutonium are the spins alone, without the orbital moments that spin–orbit coupling brings. The real moments on plutonium, and their order, may be quite different, or they may vanish.", "The magnetic order is undecided, since the lowest states are too close to rank with confidence."]}, "run_times": {"this_property": ["r²SCAN+rVV10 single point, 6 runs (32 atoms, spin-polarised): from 1.8 min (25 k-points) to 5.0 min (24 k-points) on 16 vCPUs (Intel Xeon), summing to 18 min.", "UppASD, classical Heisenberg Monte Carlo temperature scan with the model's ground state and spin waves (1 spin and 6 couplings per cell, supercells of some thousands of spins): 15 s on 16 vCPUs (Intel Xeon).", "Together these used 4.9 vCPU-hours."]}}